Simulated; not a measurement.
{"formula": "CaIn2O4", "space_group": "Pnma", "property": "band gap under pressure", "method": {"name": "r²SCAN, from cells of slightly less and more volume with the shape and atoms relaxed, at 0 K", "program": "dft", "known_error": "In our tests of r²SCAN on nine mostly stiff crystals without moments, the gap's dE/d ln V was on average 1.0 eV from the measured one and its dE/dP 7 meV per GPa, though a soft crystal's error per GPa can be many times that."}, "notes": ["The remaining notes are on the crystal's structure and ground state.", "The gap in r²SCAN is typically 20 to 30% too narrow, by our tests."], "structure": {"cell": {"a": 9.659, "b": 3.22, "c": 11.322}, "sites": [["Ca", "4c", 0.2446, 0.25, 0.1522], ["In", "4c", 0.0692, 0.25, 0.3867], ["In", "4c", 0.0837, 0.25, 0.8943], ["O", "4c", 0.0874, 0.25, 0.5747], ["O", "4c", 0.2935, 0.25, 0.8226], ["O", "4c", 0.3742, 0.25, 0.5267], ["O", "4c", 0.4738, 0.25, 0.2827]], "relaxed_in": "r²SCAN", "starting_structure": "a calculated one from the Open Quantum Materials Database"}, "values": {"gap_slope_with_pressure_meV_per_GPa": 32.4, "gap_slope_with_log_volume_eV": -4.8, "least_direct_gap_slope_with_log_volume_eV": -4.72, "hydrostatic_bulk_modulus_GPa": 148}, "ground_state": {"method": "r²SCAN", "program": "dft", "energy_above_hull_meV_per_atom": 0, "band_gap_eV": 2.65, "magnetic_order": "none"}, "notes_on_the_results": {"notes": ["With 2% less and more volume (steps of 0.02 in ln V), and the shape and atoms relaxed, the pressure changes by +3.09 and −2.84 GPa, which is a bulk modulus of 148 GPa. Each 1% of volume changes a by 0.45%, b by 0.27% and c by 0.28%.", "The r²SCAN gap changes by +95 meV when squeezed and by −97 meV when stretched, so dE/d ln V is −4.80 eV and dE/dP is 32.4 meV per GPa.", "The least direct gap changes by +95 meV when squeezed and by −94 meV when stretched, so its dE/d ln V is −4.72 eV and its dE/dP is 31.8 meV per GPa."]}, "run_times": {"this_property": ["r²SCAN relaxation in a fixed cell, 8 runs (28 atoms, 108 k-points): from 16 s (1 step) to 35 s (5 steps) on 16 vCPUs (AMD EPYC), summing to 3.4 min.", "r²SCAN single point with band energies, 3 runs (28 atoms, 24 k-points, bands at 76 k-points): 17 to 21 s each on 16 vCPUs (AMD EPYC), summing to 55 s.", "Together these used 69 vCPU-minutes."]}}